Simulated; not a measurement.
{"formula": "Rb2HfSb2O6", "space_group": "C2/m", "property": "band gap", "method": {"name": "HSE06, without phonons or spin–orbit coupling, but for the values that name the coupling", "program": "dft", "known_error": "In our tests on crystals other than halides to which it gave 4 to 6 eV, HSE06 missed 14 measured band gaps by 0.4 eV on average, nearly always too narrow, and 28 edges of absorption by as much, either way."}, "notes": ["HSE06's band edges were sought on its k-mesh, at points where the ground state's bands lie at or near their edges, and where its own levels pointed to a narrower gap. So a place that symmetry doesn't fix is usually taken from those bands, and is only rough.", "The change that spin–orbit coupling makes to the gap is from HSE06 made self-consistent with it.", "Coordinates of k are in the reciprocal axes of the conventional cell."], "structure": {"cell": {"a": 10.213, "b": 5.893, "c": 7.338, "beta": 92.51}, "sites": [["Rb", "4i", 0.3274, 0, 0.8206], ["Hf", "2a", 0, 0, 0], ["Sb", "4i", 0.3425, 0, 0.2921], ["O", "4i", 0.1747, 0, 0.1579], ["O", "8j", 0.0792, 0.2541, 0.8405]], "relaxed_in": "r²SCAN+rVV10", "starting_structure": "a calculated one from the Alexandria database"}, "values": {"band_gap_eV": 4.12, "gap_type": "indirect", "valence_top_at": "Γ", "conduction_bottom_at": "near k = (0, 0.61, 0)", "least_direct_gap_eV": 4.58, "least_direct_gap_at": "Γ", "band_gap_with_spin_orbit_eV": 4.11, "least_direct_gap_with_spin_orbit_eV": 4.52}, "ground_state": {"method": "r²SCAN+rVV10", "program": "dft", "energy_above_hull_meV_per_atom": 60, "band_gap_eV": 3.31, "band_gap_with_spin_orbit_eV": 3.3, "magnetic_order": "none"}, "run_times": {"this_property": ["HSE06 single point with band energies, 2 runs (11 atoms): 9 s (18 k-points, bands at 1 k-point) and 16 s (30 k-points, bands at 7 k-points) on 16 vCPUs (Intel Xeon).", "HSE06+SOC single point with band energies (11 atoms, 18 k-points, bands at 1 k-point): 30 s on 16 vCPUs (AMD EPYC).", "Together these used 15 vCPU-minutes."]}}